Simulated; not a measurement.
{"formula": "Cs2BH4", "space_group": "P2_1/m", "property": "plasma frequency and Fermi velocity", "method": {"name": "r²SCAN+rVV10", "program": "The DFT code and BoltzTraP2 26.3.1", "known_error": "In our tests on 28 metals, its plasma frequencies missed the measured ones by 13% in the median and were mostly too high, most of all in the magnets Fe and FeSn, at 1.7 and 2.6 times the measured."}, "notes": ["BoltzTraP2 interpolated the bands from 1064 irreducible k-points. The sums over the Fermi surface are at 300 K, without spin–orbit coupling. The plasma frequency is Drude's, unscreened. All electrons are taken to have one mean free path λ, which isn't calculated. Correlations that make electrons heavier are left out."], "structure": {"cell": {"a": 8.79, "b": 5.107, "c": 9.578, "beta": 107.32}, "sites": [["Cs", "2e", 0.0057, 0.25, 0.2607], ["Cs", "2e", 0.4907, 0.25, 0.7351], ["B", "2e", 0.7527, 0.25, 0.5015], ["H", "2e", 0.7086, 0.25, 0.3673], ["H", "2e", 0.899, 0.25, 0.5457], ["H", "4f", 0.2986, 0.5535, 0.4538]], "relaxed_in": "r²SCAN+rVV10", "starting_structure": "a calculated one from the Alexandria database"}, "values": {"plasma_frequency_eV": 1.88, "rms_fermi_velocity_1e5_m_per_s": 4.82, "resistivity_times_mean_free_path_1e-16_ohm_m2": 67.1, "lowest_plasma_frequency_eV": 0.23, "highest_plasma_frequency_eV": 2.3, "resistivity_times_mean_free_path_along_best_axis_1e-16_ohm_m2": 44.1, "resistivity_times_mean_free_path_along_worst_axis_1e-16_ohm_m2": null}, "ground_state": {"method": "r²SCAN+rVV10", "program": "dft", "energy_above_hull_meV_per_atom": 28, "magnetic_order": "none"}, "notes_on_the_results": {"notes": ["The plasma frequency is 2.30 eV along b, 2.29 along a and 0.23 normal to the ab plane, with a root mean square of 1.88. On their own k-mesh, these sums have 0.17 states per eV and atom at the Fermi level.", "The resistivity times λ is 44.1 × 10⁻¹⁶ Ω m² along b, 45.8 along a and 4500 normal to the ab plane, with a harmonic mean of 67.1. A product of over 999 isn't given as a value, since it is only rough, and the k-mesh's noise can make it far too low."]}, "run_times": {"this_property": ["r²SCAN+rVV10 single point with band energies, 7 runs (14 atoms, 120 k-points): from 7 s (bands at 63 k-points) to 37 s (bands at 1,064 k-points) on 16 vCPUs, summing to 1.8 min.", "BoltzTraP2, band interpolation and Boltzmann transport, 4 runs (14 atoms, 3 bands): from 2 s (63 irreducible k-points) to 4 s (1,064 irreducible k-points) on 4 vCPUs (AMD EPYC), summing to 10 s.", "Together these used 29 vCPU-minutes."]}}